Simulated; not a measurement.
{"material": "amorphous Ti₅₁Mg₄₉ oxide", "nominal_atomic_percent": {"Mg": 19.52, "O": 60.16, "Ti": 20.32}, "how_its_cells_were_made": "The learned potential PET-MAD-S 1.6 cooled 6 melts of about 98 atoms (starting temperature 2900 to 3200 K) at 65 to 70 K/ps, with its pressure corrected to DFT's, to 45% of their starting temperature, and then to 300 K in a few ps. VASP, in r²SCAN+rVV10 without spin, then relaxed each glass's atoms and volume at 0 K. Springs kept the hot anions from pairing. So fast a quench leaves more disorder than a real glass has, and the composition may really crystallise or unmix.", "cell": "Number 1 of 6. One cell's values scatter about the glass's.", "atoms_in_the_cell": {"Mg": 19, "O": 59, "Ti": 20}, "structure": {"method": "A learned potential's quench, last relaxed in r²SCAN+rVV10 by our DFT code.", "cubic_cell_side_angstrom": 10.386, "positions_angstrom": {"Mg": [[3.09, 10.32, 4.42], [9.5, 6.81, 8.2], [4.03, 8.14, 6.17], [9.06, 1.11, 7.08], [3.79, 2.97, 3.83], [6.57, 4.55, 3.49], [1.05, 8.18, 3.93], [6.15, 2.95, 6.32], [5.91, 0.32, 2.99], [3.04, 1.04, 1.72], [1.54, 5.34, 5.21], [8.37, 1.66, 0.68], [0.87, 2.32, 5.07], [0.13, 0.05, 2.26], [7.2, 6.4, 5.76], [8.44, 3.78, 8.36], [3.41, 3.85, 9.85], [8.58, 9.23, 5.38], [3.16, 2.27, 7.0]], "O": [[7.56, 2.3, 7.49], [7.68, 5.46, 9.23], [7.39, 4.52, 1.67], [4.17, 7.16, 2.39], [0.16, 3.96, 3.91], [0.94, 7.68, 7.78], [6.85, 1.84, 2.08], [5.83, 9.7, 9.0], [1.56, 6.99, 2.13], [4.28, 3.52, 5.73], [9.09, 3.44, 10.24], [8.63, 9.88, 1.33], [7.34, 7.87, 4.3], [1.21, 1.63, 0.84], [9.41, 1.77, 5.23], [4.72, 9.04, 4.57], [6.82, 2.89, 4.53], [5.36, 4.36, 10.12], [2.58, 7.29, 10.18], [6.69, 1.91, 9.95], [7.43, 10.17, 7.08], [3.47, 8.47, 8.05], [2.0, 9.71, 2.79], [2.15, 0.93, 5.96], [10.27, 2.39, 8.03], [9.45, 0.6, 9.52], [8.34, 8.28, 9.22], [8.14, 5.27, 4.43], [5.44, 7.17, 9.83], [2.25, 2.71, 8.77], [9.8, 4.97, 7.49], [1.67, 3.7, 6.28], [4.15, 2.26, 0.66], [10.12, 9.89, 6.52], [8.75, 6.89, 2.16], [4.07, 5.3, 8.15], [2.86, 4.91, 3.89], [6.32, 8.85, 2.26], [4.21, 1.12, 3.35], [2.21, 8.78, 5.45], [2.96, 6.38, 6.3], [9.56, 1.88, 2.43], [2.47, 4.59, 1.09], [9.74, 9.14, 3.62], [10.33, 4.84, 1.64], [0.21, 6.57, 4.58], [5.77, 7.48, 7.04], [0.72, 9.16, 0.61], [5.42, 6.05, 4.66], [7.53, 0.15, 4.12], [1.91, 2.28, 3.27], [8.37, 7.64, 6.76], [3.7, 9.61, 0.65], [4.89, 4.08, 2.51], [6.28, 4.89, 7.0], [4.96, 1.71, 7.54], [1.65, 5.25, 9.06], [1.66, 0.04, 8.61], [10.01, 6.46, 10.16]], "Ti": [[9.43, 9.32, 10.2], [2.31, 8.53, 1.31], [8.63, 5.06, 0.51], [5.82, 5.61, 8.91], [4.54, 5.25, 6.22], [9.58, 5.59, 3.49], [0.61, 3.09, 2.27], [3.57, 5.41, 2.39], [5.51, 7.82, 3.57], [8.19, 8.49, 2.73], [4.47, 8.67, 9.61], [8.16, 1.81, 3.93], [6.38, 1.09, 8.37], [1.41, 9.66, 6.87], [7.1, 8.52, 7.8], [5.75, 2.92, 0.99], [1.18, 5.98, 0.52], [0.84, 3.96, 7.86], [2.43, 6.83, 8.21], [0.94, 1.44, 9.38]]}}, "density": {"method": "The volume that VASP's r²SCAN+rVV10 gave after the learned potential's quench.", "known_error": "It was 4% from the measured density (root mean square) in 45 oxide glasses and dense films.", "g_per_cm3": 3.5}, "thermal_conductivity": {"method": "Calculated by the harmonic theory of Allen and Feldman, in r²SCAN+rVV10 without spin, by our plane-wave PAW DFT code. That relaxed the cell's atoms again at its volume, to 0.003 eV/Å, and found its force constants by perturbation theory, at 500 eV and Γ. They were interpolated to 4×4×4 wavevectors, with the long-ranged forces of the Born charges. A mode's diffusivity sums its couplings to the others by the heat flux, and we gave that sum's delta function a Gaussian's standard deviation of 1.3 meV, which is four spacings of the lower half of the modes. The modes have Bose–Einstein statistics, and the structure is frozen at every temperature. Anharmonicity, the long free paths of sound waves, any electrons' heat and a film's interfaces are left out.", "known_error": "It usually reads low, and it failed its check on films. For about 55 bulk oxide glasses at room temperature, it gave a median 0.8 of the measured value, and 0.65 to 1.1 for eight in ten. About a quarter of those were measured as diffusivities, which we multiplied by our own heat capacities. For 19 oxide and nitride films the median was 0.8 too, but that range was 0.5 to 1.6, and it predicted the changes between one laboratory's films no better than assuming none. In–Zn and In–Ga–Zn oxides read 0.45 to 0.75, and no oxide of Hf or Zr could be checked. Other temperatures are nearly unchecked, and the cold values can be much lower still, as Si₃N₄'s was at 100 K.", "at_300_k_w_per_m_k": 1.26, "along_x_y_and_z_at_300_k_w_per_m_k": [1.33, 1.25, 1.19], "by_temperature_w_per_m_k": {"100 K": 0.552, "150 K": 0.824, "200 K": 1.02, "250 K": 1.16, "300 K": 1.26, "400 K": 1.38, "500 K": 1.44, "600 K": 1.48}}, "dielectric_response": {"method": "Perturbation theory in r²SCAN+rVV10 by our DFT code, on a shifted 2×2×2 mesh, with the ions' part from the harmonic modes at Γ. One soft mode can dominate that part in a cell.", "known_error": "These weren't themselves checked against measurements. In 356 oxide cells both constants were a median 2% above those of a method in VASP, whose static constant erred by about 25% against measured oxides. That one was 1.6 to 1.8 times too high for five of nine films with much La or Zr, and only 0.4 to 0.6 of the four highest measured constants, those of Nb₂O₅, SrTa₂O₆, LaLuO₃ and a bismuth borate.", "electronic_dielectric_constant": 4.05, "static_dielectric_constant": 17.6, "mean_born_charges_e": {"Mg": 2.2, "O": -2.21, "Ti": 4.42}}, "run_times": ["r²SCAN+rVV10 relaxation, perturbation theory with a field and Allen–Feldman sums in our DFT code (98 atoms): 522 s on 16 vCPUs (AMD EPYC)."]}